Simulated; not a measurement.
{"formula": "TiW4Cr", "space_group": "C2/m", "property": "magnetic ground state among collinear orders", "method": {"name": "r²SCAN", "program": "dft", "known_error": "On metals of V to Ni other than oxides and halides in our tests, it told rightly whether a magnet has a net moment or is an antiferromagnet in 82 of 96, made strong magnets' net moments 14% too large on average, and gave moments to 13 of 22 that have no magnetic order. Its competing phases and elements may have used any of our builds. Put on one zero, their energies agreed within 0.13 meV per atom in nine of ten, but about one magnetic run in fifty ended in another state."}, "notes": ["The values leave out spin–orbit coupling.", "r²SCAN puts the magnetic metals Cr, Fe and Co too low in energy beside many of their compounds, so one that has been made can seem unstable, most of all where that element is among its competing phases."], "structure": {"cell": {"a": 9.368, "b": 4.399, "c": 5.393, "beta": 125.03}, "sites": [["Ti", "2a", 0, 0, 0], ["W", "4i", 0.3278, 0, 0.6615], ["W", "4i", 0.3387, 0, 0.1707], ["Cr", "2c", 0, 0, 0.5]], "relaxed_in": "r²SCAN", "starting_structure": "a calculated one from the Alexandria database"}, "values": {"magnetic_order": "none", "kind_of_order_is_decided_in_this_method": true, "net_moment_μB_per_formula_unit": 0.0}, "ground_state": {"method": "r²SCAN", "program": "dft", "energy_above_hull_meV_per_atom": 89}, "notes_on_the_results": {"notes": ["No lower state came from starting with parallel or opposed spins."]}}